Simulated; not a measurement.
{"series": "Knocking F, kicked with any ligands of its own, off Si₀.₅Ge₀.₅(100)-(2×1), with one H on each dimer atom, along the normal, after a modification (1 in the cell, or 0.8 per nm²)", "what_changes": "the modifier, and with it the site", "about": "These values are gathered from the members' own records, and the series may have further members that aren't given here. A pair of members is compared in the methods that have both. The methods disagree on it if two put it in opposite orders, each by more than any stated margin, and it's otherwise too close to tell if one is within that margin. Signs are counted likewise. A percentage is null where the mean size is within the margin. Agreement between methods doesn't show that they're right.", "quantities": [{"quantity": "the least kick that takes it off, in eV", "methods_and_checks": ["Molecular dynamics in r²SCAN in VASP, on few k-points, with each threshold found to within 3%. Where surfaces are compared, each has one site, chosen for its few bonds to the host, and beside a foreign atom if any is. It needn't be the easiest site. A group's atoms all get the same velocity, and the threshold for a recoil of just one of them could be quite different. A sample was searched again in other functionals. Three thresholds in r²SCAN were checked against electron-beam damage. A threshold's largest part is the energy to free an atom, which was checked by 24 elements' cohesive energies, without zero-point or spin–orbit terms. In r²SCAN those are a mean of 0.36 eV (6%) off, and the differences between elements 0.51 eV (25%), of which 94% have the right sign. The three thresholds meet the marks that were set beforehand, and those differences miss theirs, of 20%. Neither check has a surface of this sort, so it's unchecked."], "members": [{"member": "H replaced by F: F from atom 78, with 1 bond to Si", "r²SCAN": 6.65}, {"member": "added HF: F from atom 78, with 1 bond to Si", "r²SCAN": 8.11}]}, {"quantity": "the frozen removal energy, in eV", "methods_and_checks": ["In VASP, on few k-points. The energy to take the kicked atoms far away with every atom frozen, theirs and the slab's, as single points on the r²SCAN structure. The slab and the free atoms are each neutral, and each the lowest that a few starting spins led to. The other methods start from r²SCAN's electronic states, and only rVV10 has long-range dispersion. Nothing relaxes, so it's more than a desorption energy. It can't be measured."], "members": [{"member": "H replaced by F: F from atom 78, with 1 bond to Si", "r²SCAN": 5.82, "r²SCAN+rVV10": 5.86, "PBEsol": 6.19, "RPBE": 5.59, "HSE06": 5.72}, {"member": "added HF: F from atom 78, with 1 bond to Si", "r²SCAN": 5.97, "r²SCAN+rVV10": 6.02, "PBEsol": 6.32, "RPBE": 5.71, "HSE06": 5.86}], "agreement": {"margin": 0.1, "all methods": {"on_each_member's_sign": {"agree": 2, "disagree": 0}, "on_each_pair's_order": {"agree": 1, "disagree": 0}}, "r²SCAN+rVV10 against r²SCAN": {"on_each_member's_sign": {"agree": 2, "disagree": 0}, "on_each_pair's_order": {"agree": 1, "disagree": 0}, "mean_difference": 0.045, "mean_absolute_difference_as_percent_of_the_mean_size": 0.8, "mean_absolute_difference_in_changes_between_members_as_percent_of_their_mean_size": 6.7}, "PBEsol against r²SCAN": {"on_each_member's_sign": {"agree": 2, "disagree": 0}, "on_each_pair's_order": {"agree": 1, "disagree": 0}, "mean_difference": 0.36, "mean_absolute_difference_as_percent_of_the_mean_size": 6.1, "mean_absolute_difference_in_changes_between_members_as_percent_of_their_mean_size": 13.3}, "RPBE against r²SCAN": {"on_each_member's_sign": {"agree": 2, "disagree": 0}, "on_each_pair's_order": {"agree": 1, "disagree": 0}, "mean_difference": -0.245, "mean_absolute_difference_as_percent_of_the_mean_size": 4.2, "mean_absolute_difference_in_changes_between_members_as_percent_of_their_mean_size": 20.0}, "HSE06 against r²SCAN": {"on_each_member's_sign": {"agree": 2, "disagree": 0}, "on_each_pair's_order": {"agree": 1, "disagree": 0}, "mean_difference": -0.105, "mean_absolute_difference_as_percent_of_the_mean_size": 1.8, "mean_absolute_difference_in_changes_between_members_as_percent_of_their_mean_size": 6.7}}}]}